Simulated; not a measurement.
{"formula": "Zr6MnAl2", "space_group": "P-62m", "property": "relaxed structure and formation energy", "method": {"name": "r²SCAN", "program": "dft", "known_error": "On magnetic metals in our tests, it missed measured formation enthalpies by 0.08 eV per atom and volumes by 2% on average. Its competing phases and elements may have used any of our builds. Put on one zero, their energies agreed within 0.13 meV per atom in nine of ten, but about one magnetic run in fifty ended in another state."}, "notes": ["A learned potential took the relaxation's first steps, and DFT finished it. No distortion of lower symmetry was looked for, except any that an order of spins or orbitals brings, so the crystal may be unstable against one.", "The hull is built from a list of measured and predicted phases of these elements, in the same method. Most of those were relaxed by a learned potential and then loosely by DFT, which in a few left the potential's cell as it was.", "In our tests the cohesive energies of 22 transition metals missed by 0.4 eV per atom on average, and a compound carries its elements' errors in proportion.", "The states at the Fermi level are averaged over about 0.1 eV.", "A label such as Zr1 counts that element's sites, in the structure's order.", "The formation energy is relative to ω-Zr (lower in r²SCAN than its usual form), antiferromagnetic δ-Mn (lower in r²SCAN than its usual form) and fcc Al.", "Our list of phases has no other structure of this formula, so none was compared.", "r²SCAN can give a metal moments that are too large, or that the real one lacks, and can choose the wrong order."], "structure": {"cell": {"a": 7.978, "c": 3.378}, "sites": [["Zr", "3f", 0.3894, 0, 0], ["Zr", "3g", 0.7377, 0, 0.5], ["Mn", "1a", 0, 0, 0], ["Al", "2d", "1/3", "2/3", 0.5]], "relaxed_in": "r²SCAN", "before_relaxation": {"source": "a calculated one from the Alexandria database", "space_group": "P-62m", "cell": {"a": 7.976, "c": 3.313}, "sites": [["Zr", "3f", 0.394, 0, 0], ["Zr", "3g", 0.7482, 0, 0.5], ["Mn", "1a", 0, 0, 0], ["Al", "2d", "1/3", "2/3", 0.5]]}}, "values": {"formation_energy_eV_per_atom": -0.242, "energy_above_hull_meV_per_atom": 60, "cohesive_energy_eV_per_atom": 5.19, "band_gap_eV": 0.0, "states_at_fermi_level_per_eV_per_atom": 0.88, "unenhanced_sommerfeld_coefficient_mJ_per_K2_per_mol_of_atoms": 2.06, "density_g_per_cm3": 5.85, "volume_Å3_per_atom": 20.69, "magnetic_order": "antiferromagnetic", "kind_of_order_is_decided_in_this_method": true, "net_moment_μB_per_formula_unit": 0.0, "dimensions_of_bonding": 3, "is_polar": false, "nearest_neighbours_Å": {"Zr–Mn": 2.69, "Zr–Al": 2.98}, "neighbours": {"Zr1": "4 Al at 2.99 Å, 1 Mn at 3.11 Å and 8 Zr (4 at 3.22, 2 at 3.25 and 2 at 3.38 Å)", "Zr2": "2 Mn at 2.69 Å (78° apart), 2 Al at 2.98 Å and 10 Zr at 3.22 to 3.62 Å", "Mn": "9 Zr (6 at 2.69 and 3 at 3.11 Å)", "Al": "9 Zr (3 at 2.98 and 6 at 2.99 Å)"}, "shortest_distances_of_other_pairs_Å": {"Mn–Mn": 3.38, "Al–Al": 3.38}, "lowest_mixture_of_other_formulas": [{"formula": "Zr3Al", "space_group": "Pm-3m", "share_of_atoms": 0.756, "formation_energy_eV_per_atom": -0.309, "structure_is_from": "the Materials Project"}, {"formula": "ZrMn2", "space_group": "P6_3/mmc", "share_of_atoms": 0.167, "formation_energy_eV_per_atom": -0.171, "structure_is_from": "the Materials Project"}, {"formula": "Zr4Al3", "space_group": "P6/mmm", "share_of_atoms": 0.078, "formation_energy_eV_per_atom": -0.512, "structure_is_from": "the Materials Project"}], "energy_above_that_mixture_meV_per_atom": 60}, "notes_on_the_results": {"notes": ["The relaxed crystal is itself among the listed phases, one built by analogy."]}, "run_times": {"relaxation_and_ground_state": ["The learned potential PET-OMat, first guess at the structure, which DFT may not use (9 atoms): 8 s on 4 vCPUs (AMD EPYC).", "r²SCAN single point, 8 runs (9 atoms): from 12 s (300 k-points, light settings) to 57 s (576 k-points, spin-polarised, light settings) on 4 vCPUs, summing to 3.8 min.", "r²SCAN single point, 18 runs (spin-polarised): from 14 s (18 atoms, 150 k-points, light settings) to 1.9 min (36 atoms, 144 k-points, light settings) on 16 vCPUs (AMD EPYC), summing to 11 min.", "r²SCAN relaxation, 5 runs (spin-polarised): from 15 s (9 atoms, 275 k-points, 5 steps) to 4.0 min (36 atoms, 75 k-points, 7 steps) on 16 vCPUs (AMD EPYC), summing to 6.1 min.", "r²SCAN single point, 4 runs (9 atoms, spin-polarised, light settings): from 44 s (300 k-points) to 61 s (275 k-points) on 4 vCPUs, summing to 3.5 min.", "r²SCAN single point with band energies (18 atoms, 512 k-points, bands at 115 k-points, spin-polarised): 99 s on 16 vCPUs (AMD EPYC).", "Together these used 5.6 vCPU-hours."]}}